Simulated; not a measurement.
{"formula": "BiAuS2", "space_group": "R-3m", "property": "effective masses", "method": {"name": "r²SCAN+rVV10 without spin–orbit coupling or phonons, as the bare bands' conductivity masses, averaged over each edge's carriers at 300 K", "program": "The DFT code and BoltzTraP2 26.3.1", "known_error": "Without spin–orbit coupling, masses in compounds of Tl, Pb, Bi, Po or At can be far off, and in our tests on two lead chalcogenides were about four times the measured ones or more."}, "notes": ["A carrier's mass is the harmonic mean over directions.", "The distance to the next band is the least at one k-point, among the states within 0.1 eV of the edge.", "Spin–orbit coupling on its heavy atoms can change the masses markedly.", "Coordinates of k are in the reciprocal axes of the conventional cell.", "The remaining notes are on the crystal's structure and ground state.", "Without spin–orbit coupling, the gap in r²SCAN+rVV10 of a compound of Pb, Bi or Po can be far wider than the real one, as it is in PbTe and Bi₂Te₃.", "With spin–orbit coupling a gap in r²SCAN+rVV10 is usually too narrow, so it needn't be nearer the real one than the gap without."], "caution": "The crystal's structure or ground state is in some doubt; see the notes after the results.", "values": {"electron_mass_mₑ": 0.28, "electron_masses_by_direction_mₑ": {"in the ab plane": 0.2, "along c": 1.6}, "electron_density_of_states_mass_mₑ": 0.37, "effective_density_of_conduction_states_at_300_K_per_cm3": 5.7e+18, "conduction_bottom_at": "Γ", "distance_to_the_next_conduction_band_eV": 1.27, "hole_mass_mₑ": 0.72, "hole_masses_by_direction_mₑ": {"in the ab plane": 1.2, "along c": 0.4}, "hole_density_of_states_mass_mₑ": 4.3, "effective_density_of_valence_states_at_300_K_per_cm3": 2.3e+20, "valence_top_at": "near k = (0.26, 0.26, 1.5)", "distance_to_the_next_valence_band_eV": 0.87}, "structure": {"cell": {"a": 4.165, "c": 22.36}, "sites": [["Bi", "3a", 0, 0, 0], ["Au", "3b", 0, 0, 0.5], ["S", "6c", 0, 0, 0.3987]], "relaxed_in": "r²SCAN+rVV10", "starting_structure": "a calculated one from the Alexandria database"}, "ground_state": {"method": "r²SCAN+rVV10", "program": "dft", "energy_above_hull_meV_per_atom": 91, "magnetic_order": "none"}, "notes_on_the_results": {"notes": ["The remaining notes are on the crystal's structure and ground state.", "Another structure of this formula, one built by analogy with a form of AgBiS₂, in space group P3_221, lies 36 meV per atom below the crystal."]}, "run_times": {"this_property": ["r²SCAN+rVV10 single point with band energies, 7 runs (4 atoms, 100 k-points): from 5 s (bands at 1 k-point) to 15 s (bands at 320 k-points) on 4 vCPUs (AMD EPYC), summing to 82 s.", "BoltzTraP2, band interpolation and Boltzmann transport (4 atoms, 2 bands, 733 irreducible k-points): 36 s on 4 vCPUs (Intel Xeon).", "Together these used 7.9 vCPU-minutes."]}}